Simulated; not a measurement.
{"formula": "MgCuSn", "space_group": "P6_3mc", "property": "relaxed structure and formation energy", "method": {"name": "r²SCAN", "program": "dft", "known_error": "On alloys and other crystals with few anions or none in our tests, it missed measured formation enthalpies by 0.05 eV per atom and volumes by 1.5% on average. Its competing phases and elements may have used any of our builds. Put on one zero, their energies agreed within 0.13 meV per atom in nine of ten, but about one magnetic run in fifty ended in another state."}, "notes": ["A learned potential took the relaxation's first steps, and DFT finished it. No distortion of lower symmetry was looked for, except any that an order of spins or orbitals brings, so the crystal may be unstable against one.", "The values with spin–orbit coupling rest on a further run, with no atom moved. All the others leave it out.", "The hull is built from a list of measured and predicted phases of these elements, in the same method. Most of those were relaxed by a learned potential and then loosely by DFT, which in a few left the potential's cell as it was.", "In our tests the cohesive energies of 22 transition metals missed by 0.4 eV per atom on average, and a compound carries its elements' errors in proportion.", "The states at the Fermi level are averaged over about 0.1 eV.", "The formation energy is relative to hcp Mg, fcc Cu and grey Sn.", "r²SCAN puts grey tin, the reference for Sn, about 0.1 eV per atom too far below white tin, the metal (against the real difference in Mehl et al., arXiv:2010.07168). So a metal's formation energy can be about 0.1 eV too high for each Sn atom, as our fit to measured intermetallics also finds, with a wide scatter. That changes its energy above the hull only where elemental Sn is a competing phase."], "values": {"formation_energy_eV_per_atom": -0.095, "energy_above_hull_meV_per_atom": 94, "cohesive_energy_eV_per_atom": 3.05, "band_gap_eV": 0.0, "states_at_fermi_level_per_eV_per_atom": 0.45, "unenhanced_sommerfeld_coefficient_mJ_per_K2_per_mol_of_atoms": 1.07, "density_g_per_cm3": 5.89, "volume_Å3_per_atom": 19.42, "magnetic_order": "none", "formation_energy_with_spin_orbit_eV_per_atom": -0.095, "band_gap_with_spin_orbit_eV": 0.0, "states_at_fermi_level_with_spin_orbit_per_eV_per_atom": 0.46, "dimensions_of_bonding": 3, "is_polar": true, "nearest_neighbours_Å": {"Cu–Sn": 2.66, "Mg–Cu": 2.7}, "neighbours": {"Mg": "3 Cu at 2.70 Å and 6 Sn (3 at 3.03 and 3 at 3.13 Å)", "Cu": "4 Sn (3 at 2.66 and 1 at 2.69 Å) and 3 Mg at 2.70 Å", "Sn": "4 Cu (3 at 2.66 and 1 at 2.69 Å) and 6 Mg (3 at 3.03 and 3 at 3.13 Å)"}, "shortest_distances_of_other_pairs_Å": {"Mg–Mg": 3.57}, "lowest_mixture_of_other_formulas": [{"formula": "MgCu4Sn", "space_group": "F-43m", "share_of_atoms": 0.5, "formation_energy_eV_per_atom": -0.118, "structure_is_from": "the Materials Project"}, {"formula": "Mg2Sn", "space_group": "Fm-3m", "share_of_atoms": 0.375, "formation_energy_eV_per_atom": -0.26, "structure_is_from": "the Materials Project"}, {"formula": "Sn", "share_of_atoms": 0.125}], "energy_above_that_mixture_meV_per_atom": 61}, "measured": ["Measured on MgCuSn (F-43m): volume 20.09 Å³/atom (diffraction)."], "structure": {"cell": {"a": 4.342, "c": 7.138}, "sites": [["Mg", "2a", 0, 0, 0], ["Cu", "2b", "1/3", "2/3", 0.1395], ["Sn", "2b", "1/3", "2/3", 0.7621]], "relaxed_in": "r²SCAN", "before_relaxation": {"source": "a calculated one from the Open Quantum Materials Database", "space_group": "P6_3mc", "cell": {"a": 4.407, "c": 7.025}, "sites": [["Mg", "2a", 0, 0, 0], ["Cu", "2b", "1/3", "2/3", 0.1539], ["Sn", "2b", "1/3", "2/3", 0.7645]]}}, "notes_on_the_results": {"notes": ["The crystal lies 94 meV per atom above another structure of this formula, one from the Materials Project in space group F-43m. That structure has a formation energy of −0.189 eV per atom and 19.7 Å³ per atom, and is listed with 3 atoms in its primitive cell. On its own mesh of k-points, that structure's gap is zero in r²SCAN.", "No lower state came from starting with parallel or opposed spins."]}, "run_times": {"relaxation_and_ground_state": ["The learned potential PET-MAD, first guess at the structure, which DFT may not use (6 atoms): 11 s on 4 vCPUs (Intel Xeon).", "r²SCAN single point, 11 runs: from 6 s (6 atoms, 320 k-points, light settings) to 63 s (12 atoms, 160 k-points, spin-polarised, light settings) on 4 vCPUs (Intel Xeon), summing to 3.9 min.", "r²SCAN relaxation (6 atoms, 486 k-points, 7 steps): 45 s on 4 vCPUs (Intel Xeon).", "r²SCAN single point with band energies (6 atoms, 486 k-points, bands at 155 k-points): 20 s on 4 vCPUs (Intel Xeon).", "r²SCAN single point with density of states (6 atoms, 196 k-points, 1,568-point k-mesh for the density of states): 12 s on 4 vCPUs (Intel Xeon).", "r²SCAN+SOC single point with density of states (6 atoms, 196 k-points, 1,568-point k-mesh for the density of states): 19 s on 16 vCPUs (Intel Xeon).", "Together these used 26 vCPU-minutes."]}}